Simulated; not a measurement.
{"material": "amorphous SiO₂/largely crystalline HfO₂ with an oxide layer of 75% Rb and 25% Ga", "family": "dipole layers between amorphous silica and largely crystalline hafnia", "design": {"dopant": "Ga", "codopant": "Rb", "share": 75}, "added_cations_1e14_per_cm2": {"Ga": 1.81, "Rb": 5.44}, "method": "Learned potentials made this structure. NEP89 quenched the two films, and PET-MAD relaxed them, and then, with every mass set to 25 u, melted the middle of the stack at 5000 K, held it at 3200 K for 4.5 ps, cooled it to 1400 K in 9 ps and then to 100 K, and relaxed it. r²SCAN at 500 eV (PAW, Γ point, dipole correction) then relaxed it for up to 12 steps, towards 0.12 eV/Å. Atoms tagged 0 stayed where the potentials put them, and those tagged 2 moved as one body. The undoped stacks' and crystalline oxides' values were calculated beforehand in the DFT code, with the same PAW files. A threshold shift is the vacuum step of a blank, which is the same stack with a layer of HfO₂, less this stack's.", "check_against_measurements": "This method missed its check: for six elements, differences between mean shifts were 0.32 V off, where 0.25 was allowed and predicting no change gives 0.44. That supports a large change's direction, and not its size. The other quantities are unchecked. No measured shift was compared for Ga. No measured shift was compared for Rb.", "limits": "There is no silicon channel, gate metal or fixed charge, and the layer was put at the interface by hand. The potentials have no explicit long-range electrostatics. PET-MAD's energies favour large dipoles more than r²SCAN's do, so it probably exaggerates differences between layers. The slab's free faces can set its gap. The melt's height is fixed by an assumed volume for each oxide, which the added thickness mostly repeats.", "note": "This is one small glass. Its step scatters from glass to glass by 0.6 to 1.2 V, depending on the layer, so only the mean of many is a prediction. A state's shares are as the DFT code divides it among the atoms, and another division would give other shares.", "zero_of_the_shifts": "The blank only adds HfO₂ to HfO₂, which should shift nothing, yet its vacuum step lies 0.26 ± 0.05 V from that of the stack with no layer, for an unknown cause. So the zero of these shifts is unsure by about that much, and those from the blank were mostly more negative than the measured ones.", "threshold_shift_of_all_cells_V": {"mean": -1.394, "standard_error": 0.114, "cells": 125, "mean_from_the_stack_with_no_layer": -1.127}, "r2SCAN": {"vacuum_step_hafnia_less_silica_eV": -0.774, "slab_gap_eV": 4.032, "highest_filled_state_shares": {"Si": 0.01, "O": 0.95, "Hf": 0.04, "Rb": 0.01, "Ga": 0.0}, "lowest_empty_state_shares": {"Si": 0.0, "O": 0.39, "Hf": 0.6, "Rb": 0.0, "Ga": 0.0}, "threshold_shift_V": -1.143, "largest_force_left_eV_per_angstrom": 0.077, "dopants": {"Ga": {"effective_coordination_number": 4.41, "oxygen_bond_angstrom": 1.875, "share_of_its_oxygens_on_Si": 0.25, "share_of_its_oxygens_on_Hf": 0.75}, "Rb": {"effective_coordination_number": 5.45, "oxygen_bond_angstrom": 2.906, "share_of_its_oxygens_on_Si": 0.64, "share_of_its_oxygens_on_Hf": 0.5}}, "Si_O_Si_bridges": 44, "oxygens_on_one_Si": 8, "O_O_bonds": 0}, "structure_from_the_learned_potentials": {"cell_angstrom": [10.5, 10.5, 29.0], "elements": "Si Si O O Si O Si O O O O O Si O O O Si O O O O Si O O Si O O O O O Si O O O O O O Si O O Si O O O Si O O O O O O Si O Si O O O Si O Si Si O Si Si Si Si Si O Si O Si O O O O Hf O Hf O O Hf O O Hf Hf Hf O Hf Hf O Hf O O O O O O O O Hf Hf O O O Hf Hf O Hf O O O O O Hf O O Hf Hf O O O Hf O O O O O Hf O O O Hf Hf O O O O Hf Hf Hf O O O O O Rb Rb O O Rb Rb Ga Rb O Rb Ga O O", "tags": "11101100101010010100111100111001100011101110011100100000011110100000011022212222111112112111122221212221221222112112221111211121112221221121212111111111111111", "positions_angstrom": [[0.347, 7.285, 10.938], [10.185, 4.527, 11.237], [9.546, 7.538, 9.963], [8.092, 8.083, 7.662], [0.195, 2.799, 8.983], [5.571, 5.329, 13.12], [3.524, 4.917, 7.687], [3.116, 3.634, 6.743], [2.16, 9.723, 10.232], [4.098, 6.416, 5.196], [5.656, 2.234, 11.982], [0.769, 2.7, 5.766], [1.628, 9.771, 11.764], [2.774, 8.664, 6.166], [2.64, 6.227, 7.328], [7.454, 1.753, 9.807], [5.498, 5.743, 5.828], [0.348, 4.234, 9.77], [1.29, 6.825, 5.24], [4.812, 10.078, 5.76], [3.897, 7.808, 9.262], [6.092, 2.52, 10.531], [0.164, 5.952, 11.854], [4.672, 9.757, 10.844], [6.309, 0.128, 5.954], [5.06, 5.32, 7.334], [5.339, 7.978, 12.718], [3.895, 6.332, 11.387], [3.36, 4.999, 9.303], [6.863, 2.955, 7.397], [2.055, 2.389, 6.723], [5.166, 2.007, 9.226], [2.876, 9.33, 12.71], [10.346, 6.828, 7.581], [1.585, 2.335, 8.281], [8.13, 5.674, 8.675], [1.109, 0.749, 12.152], [0.091, 2.491, 16.695], [5.136, 10.199, 13.674], [6.619, 6.899, 5.772], [10.282, 1.69, 11.771], [10.288, 1.719, 10.107], [6.607, 6.528, 10.865], [3.594, 10.123, 8.195], [2.75, 7.057, 5.935], [8.58, 4.682, 11.097], [6.302, 4.107, 10.101], [0.777, 1.133, 16.146], [6.418, 1.572, 5.194], [9.166, 7.465, 5.34], [8.986, 1.224, 12.476], [3.431, 10.082, 6.588], [10.021, 4.987, 5.829], [7.791, 7.989, 6.054], [2.642, 0.963, 6.224], [6.151, 4.342, 5.22], [6.517, 0.387, 7.539], [3.198, 6.512, 9.953], [0.465, 8.622, 11.848], [3.622, 9.38, 9.614], [4.499, 9.385, 12.458], [9.66, 3.036, 7.75], [7.388, 5.275, 10.134], [9.029, 7.041, 8.501], [10.364, 6.546, 5.97], [6.956, 3.012, 5.764], [6.589, 1.735, 8.424], [8.534, 3.008, 5.367], [9.867, 3.431, 6.175], [0.151, 3.287, 12.175], [5.41, 6.442, 12.066], [7.341, 9.453, 5.501], [5.975, 7.345, 23.799], [8.367, 9.094, 21.792], [3.167, 0.344, 23.747], [5.722, 4.046, 18.247], [5.646, 2.095, 21.988], [9.784, 0.341, 22.277], [5.974, 0.345, 23.8], [3.117, 9.096, 21.79], [5.908, 8.825, 15.125], [9.121, 6.165, 15.466], [4.47, 3.878, 20.126], [3.167, 2.128, 19.625], [8.233, 9.208, 19.639], [7.118, 9.094, 23.377], [9.351, 5.184, 18.031], [8.643, 2.056, 19.649], [4.533, 7.345, 22.273], [1.436, 6.043, 18.907], [2.858, 9.259, 19.613], [4.561, 7.673, 15.971], [8.967, 9.368, 17.795], [5.646, 5.594, 21.987], [3.117, 2.096, 21.79], [0.725, 0.341, 23.803], [3.117, 5.598, 21.79], [4.304, 0.351, 20.152], [8.415, 3.846, 23.751], [8.267, 5.507, 19.672], [1.87, 5.592, 23.378], [5.974, 3.846, 23.801], [0.395, 9.093, 21.99], [4.059, 9.19, 18.051], [7.12, 5.594, 23.378], [1.87, 2.092, 23.378], [6.535, 5.97, 18.864], [7.119, 2.094, 23.378], [0.725, 3.843, 23.806], [3.165, 3.844, 23.746], [6.361, 8.839, 19.068], [3.973, 7.386, 20.012], [8.366, 2.096, 21.793], [5.302, 7.412, 17.871], [9.044, 7.367, 20.079], [3.166, 7.345, 23.749], [9.782, 7.342, 22.278], [4.534, 3.846, 22.273], [2.002, 0.668, 18.907], [9.716, 3.876, 20.162], [7.262, 3.568, 19.461], [3.12, 5.515, 19.667], [0.394, 5.592, 21.991], [1.134, 3.589, 17.231], [1.952, 3.677, 19.777], [1.238, 8.751, 18.704], [0.394, 2.093, 21.993], [5.521, 0.161, 18.32], [7.21, 0.731, 19.224], [4.662, 2.143, 18.12], [0.726, 7.342, 23.802], [1.871, 9.091, 23.377], [9.782, 3.842, 22.278], [9.744, 1.821, 17.98], [8.416, 7.345, 23.752], [8.416, 0.343, 23.75], [5.897, 10.385, 16.381], [8.858, 8.017, 15.998], [4.534, 0.346, 22.275], [0.35, 10.137, 17.603], [5.645, 9.095, 21.987], [9.573, 0.261, 20.191], [8.366, 5.596, 21.793], [0.195, 8.91, 16.041], [9.505, 3.217, 15.732], [1.88, 6.643, 16.148], [8.255, 0.916, 15.038], [6.957, 7.733, 16.721], [7.848, 8.795, 14.511], [7.472, 3.673, 13.552], [7.753, 9.611, 11.388], [8.592, 4.7, 16.387], [3.459, 1.231, 15.359], [6.866, 4.082, 16.644], [3.311, 3.626, 12.057], [0.527, 4.464, 18.762], [4.238, 5.512, 17.934], [1.65, 6.944, 10.07]]}, "structure_after_r2SCAN": {"cell_angstrom": [10.5, 10.5, 29.0], "elements": "Si Si O O Si O Si O O O O O Si O O O Si O O O O Si O O Si O O O O O Si O O O O O O Si O O Si O O O Si O O O O O O Si O Si O O O Si O Si Si O Si Si Si Si Si O Si O Si O O O O Hf O Hf O O Hf O O Hf Hf Hf O Hf Hf O Hf O O O O O O O O Hf Hf O O O Hf Hf O Hf O O O O O Hf O O Hf Hf O O O Hf O O O O O Hf O O O Hf Hf O O O O Hf Hf Hf O O O O O Rb Rb O O Rb Rb Ga Rb O Rb Ga O O", "tags": "11101100101010010100111100111001100011101110011100100000011110100000011022212222111112112111122221212221221222112112221111211121112221221121212111111111111111", "positions_angstrom": [[0.36, 7.254, 10.949], [10.145, 4.493, 11.232], [9.57, 7.538, 9.96], [8.092, 8.083, 7.662], [0.196, 2.794, 8.979], [5.624, 5.32, 13.115], [3.524, 4.917, 7.687], [3.116, 3.634, 6.743], [2.184, 9.692, 10.239], [4.098, 6.416, 5.196], [5.375, 2.316, 11.885], [0.769, 2.7, 5.766], [1.669, 9.758, 11.775], [2.774, 8.664, 6.166], [2.64, 6.227, 7.328], [7.343, 1.786, 9.859], [5.498, 5.743, 5.828], [0.325, 4.225, 9.77], [1.29, 6.825, 5.24], [4.812, 10.078, 5.76], [3.9, 7.779, 9.254], [5.912, 2.576, 10.459], [0.126, 5.919, 11.848], [4.722, 9.735, 10.789], [6.309, 0.128, 5.954], [5.06, 5.32, 7.334], [5.369, 7.958, 12.68], [3.918, 6.305, 11.391], [3.36, 4.983, 9.297], [6.863, 2.955, 7.397], [2.055, 2.389, 6.723], [5.105, 2.04, 9.106], [2.961, 9.389, 12.705], [10.346, 6.828, 7.581], [1.585, 2.335, 8.281], [8.13, 5.674, 8.675], [1.095, 0.72, 12.132], [0.378, 2.344, 16.441], [5.338, 10.196, 13.558], [6.619, 6.899, 5.772], [10.266, 1.65, 11.739], [10.276, 1.692, 10.076], [6.623, 6.53, 10.846], [3.594, 10.123, 8.195], [2.75, 7.057, 5.935], [8.539, 4.627, 11.076], [6.228, 4.149, 10.052], [1.05, 0.984, 15.888], [6.418, 1.572, 5.194], [9.166, 7.465, 5.34], [8.954, 1.158, 12.398], [3.431, 10.082, 6.588], [10.021, 4.987, 5.829], [7.791, 7.989, 6.054], [2.642, 0.963, 6.224], [6.151, 4.342, 5.22], [6.517, 0.387, 7.539], [3.211, 6.483, 9.958], [0.539, 8.572, 11.877], [3.634, 9.355, 9.6], [4.579, 9.4, 12.407], [9.66, 3.036, 7.75], [7.37, 5.259, 10.115], [9.029, 7.041, 8.501], [10.364, 6.546, 5.97], [6.956, 3.012, 5.764], [6.589, 1.735, 8.424], [8.534, 3.008, 5.367], [9.867, 3.431, 6.175], [0.108, 3.245, 12.158], [5.442, 6.416, 12.044], [7.341, 9.453, 5.501], [6.266, 7.173, 23.559], [8.659, 8.922, 21.552], [3.459, 0.172, 23.507], [6.033, 3.878, 18.018], [5.938, 1.922, 21.748], [10.076, 0.168, 22.037], [6.266, 0.173, 23.56], [3.409, 8.923, 21.55], [6.148, 8.677, 14.911], [9.406, 6.034, 15.222], [4.769, 3.708, 19.888], [3.479, 1.956, 19.385], [8.538, 9.04, 19.401], [7.41, 8.922, 23.137], [9.655, 5.014, 17.787], [8.946, 1.888, 19.415], [4.824, 7.172, 22.033], [1.736, 5.87, 18.686], [3.151, 9.092, 19.371], [4.815, 7.534, 15.78], [9.254, 9.196, 17.55], [5.938, 5.422, 21.747], [3.408, 1.923, 21.55], [1.017, 0.169, 23.563], [3.408, 5.425, 21.55], [4.596, 0.181, 19.918], [8.707, 3.673, 23.511], [8.573, 5.343, 19.429], [2.162, 5.419, 23.138], [6.266, 3.673, 23.561], [0.687, 8.921, 21.75], [4.363, 9.032, 17.833], [7.411, 5.421, 23.138], [2.162, 1.92, 23.138], [6.847, 5.797, 18.627], [7.411, 1.921, 23.138], [1.016, 3.67, 23.566], [3.457, 3.672, 23.506], [6.665, 8.666, 18.846], [4.268, 7.218, 19.761], [8.658, 1.923, 21.553], [5.594, 7.243, 17.652], [9.349, 7.197, 19.832], [3.458, 7.172, 23.509], [10.074, 7.17, 22.038], [4.825, 3.673, 22.033], [2.321, 0.514, 18.628], [10.028, 3.701, 19.917], [7.566, 3.396, 19.227], [3.424, 5.34, 19.426], [0.686, 5.42, 21.751], [1.433, 3.435, 16.97], [2.261, 3.5, 19.515], [1.544, 8.593, 18.432], [0.686, 1.92, 21.753], [5.828, -0.014, 18.114], [7.523, 0.553, 19.002], [4.984, 1.979, 17.89], [1.018, 7.17, 23.562], [2.163, 8.919, 23.137], [10.074, 3.67, 22.038], [10.017, 1.677, 17.716], [8.708, 7.172, 23.512], [8.708, 0.171, 23.51], [6.187, 10.225, 16.184], [9.117, 7.884, 15.73], [4.826, 0.174, 22.035], [0.636, 9.978, 17.35], [5.937, 8.923, 21.747], [9.889, 0.093, 19.941], [8.658, 5.424, 21.553], [0.457, 8.777, 15.776], [9.81, 3.081, 15.464], [2.155, 6.522, 15.955], [8.523, 0.763, 14.987], [7.228, 7.579, 16.471], [8.077, 8.661, 14.251], [7.377, 3.446, 13.48], [7.774, 9.553, 11.309], [8.906, 4.555, 16.137], [3.711, 1.133, 15.277], [7.178, 3.932, 16.411], [3.227, 3.776, 12.485], [0.83, 4.288, 18.523], [4.544, 5.333, 17.697], [1.663, 6.898, 10.093]]}, "run_times": ["melt and quench of 2 cells with the learned potential PET-MAD, 64 runs (158 atoms): 2,617 to 5,335 s each on 4 vCPUs (AMD EPYC, Intel Xeon).", "r²SCAN relaxation, 125 runs (158 atoms): 124 to 1,173 s each on 16 vCPUs (AMD EPYC, Intel Xeon).", "HSE06 single point, 4 runs (158 atoms): 615 to 832 s each on 16 vCPUs (Intel Xeon)."]}